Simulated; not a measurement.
{"formula": "Cs2OSeCl4", "space_group": "Cmcm", "property": "orbital make-up of the electronic states", "method": {"name": "r²SCAN+rVV10, with Löwdin's projections of the states", "program": "our DFT code", "known_error": "In our tests on 61 crystals, our DFT code and VASP agreed within 0.05 eV on a centre and 1 point on a share nine times in ten, but another choice of orbitals often changes a share by 10 to 60% of itself, and typically moves a centre by 0.1 eV, or by 0.3 for an early metal's d and 0.7 for a metal's p."}, "notes": ["Our DFT code projects the states on free atoms' orbitals, made orthogonal by Löwdin's method, and our own script averages over energy, so counts and shares are approximate.", "A shell's centre is the mean energy of the middle 80% of its filled states, over all its element's atoms, and its marks are the means around their 10% and 90% points. Its count includes its share of the bonds, so a formally empty shell has one too.", "What a shell has below the lowest energy that is counted, as in the 2s bands of N, O and F, is left out, so its count can be short.", "Energies are from the valence-band top, and states are counted down to −12 eV, or −17 for Cs 5p. A shell may have gaps between its marks, so its centre is a mean and needn't be a level. Weight in a distant band can pull a mark far out, and the centre too.", "The shares of the highest filled and the lowest empty state are means over any states that are degenerate with them. Those within 0.3 eV can differ, since a flatter band nearby can outweigh that state.", "The rest of the states lies in shells that aren't named, such as most elements' outer s, or in no orbital, as between the atoms. Most metals' empty p shells aren't projected on, so their neighbours' counts and shares take in part of that weight.", "The empty d shell of Cs isn't projected on, so the other atoms' shares take in part of that weight.", "These states are calculated without spin–orbit coupling, which would split Cs 5p and Se 4p.", "The remaining notes are on the crystal's structure and ground state.", "The gap of a halide in r²SCAN+rVV10 is typically 25 to 35% too narrow, by our tests."], "values": {"filled_shells": {"Cs 5p": {"electrons_per_atom": 6.0, "centre_eV": -6.06, "lower_mark_eV": -6.3, "upper_mark_eV": -5.6}, "O 2p": {"electrons_per_atom": 4.7, "centre_eV": -2.61, "lower_mark_eV": -4.9, "upper_mark_eV": -0.7}, "Se 4p": {"electrons_per_atom": 2.3, "centre_eV": -4.53, "lower_mark_eV": -5.3, "upper_mark_eV": -3.3}, "Cl 3p": {"electrons_per_atom": 5.5, "centre_eV": -1.06, "lower_mark_eV": -3.0, "upper_mark_eV": -0.4}}, "shares_within_0.3_eV_of_the_valence_band_top_percent": {"Cl 3p": 82, "Se 4p": 4, "O 2p": 3, "the rest": 10}, "shares_within_0.3_eV_of_the_conduction_band_bottom_percent": {"Se 4p": 47, "Cl 3p": 31, "O 2p": 11, "the rest": 11}, "shares_of_the_highest_filled_state_percent": {"Cl 3p": 82, "Se 4p": 4, "O 2p": 3, "the rest": 11}, "shares_of_the_lowest_empty_state_percent": {"Se 4p": 48, "Cl 3p": 29, "O 2p": 11, "the rest": 12}}, "structure": {"cell": {"a": 7.42, "b": 15.347, "c": 8.655}, "sites": [["Cs", "4c", 0, 0.0406, 0.25], ["Cs", "4c", 0, 0.726, 0.25], ["O", "4c", 0, 0.2515, 0.25], ["Se", "4c", 0, 0.3562, 0.25], ["Cl", "16h", 0.239, 0.3787, 0.0488]], "relaxed_in": "r²SCAN+rVV10", "starting_structure": "a calculated one, made by putting other elements into a structure from the Materials Project or the Crystallography Open Database and relaxing it with the learned potential PET-OMat"}, "ground_state": {"method": "r²SCAN+rVV10", "program": "our DFT code", "energy_above_hull_meV_per_atom": 22, "magnetic_order": "none"}, "notes_on_the_results": {"notes": ["The highest energy at which Cs 5p holds most of the states is −5.81 eV, and the next band begins 1.05 eV above that."]}, "run_times": {"this_property": ["Our DFT code, r²SCAN+rVV10 single point with density of states (16 atoms, 48 k-points, 567-point k-mesh for the density of states): 30 s on 16 vCPUs (AMD EPYC)."]}}